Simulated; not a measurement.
{"formula": "NaPtAtO6", "space_group": "P312", "property": "spin–orbit splittings at the band edges", "method": {"name": "r²SCAN with spin–orbit coupling", "program": "dft", "known_error": "In our tests on 11 semiconductors with no atom heavier than tellurium, r²SCAN's split-off energies were typically 5% under the measured ones (in Carrier and Wei, arXiv:cond-mat/0403409), while its gaps are usually too narrow, and its spin splittings have had only one test against measurement (Sakano et al., arXiv:1205.3005)."}, "notes": ["The bands, and so the gap, were made self-consistent with spin–orbit coupling, with no atom moved.", "Coordinates of k are in the reciprocal axes of the conventional cell.", "The remaining notes are on the crystal's structure and ground state.", "Nearly all the compounds of At from which the hull is built are copies of like elements' compounds, so a missing competing phase is likelier than usual.", "Spin–orbit coupling, left out unless a result names it, is strong in At. In our r²SCAN tests it raised four astatides' formation energies by 0.2 eV per At atom, lowered KAtF₄'s by as much, and narrowed the astatides' gaps by up to 0.9 eV."], "caution": "Some of these results are doubtful; see the notes after them.", "values": {"r²SCAN_gap_without_the_coupling_eV": 0.9, "r²SCAN_gap_with_the_coupling_eV": 0.86, "valence_top_at": "near k = (0.33, 0.33, 0.34)", "conduction_bottom_at": "near k = (0.04, 0.01, 0)", "valence_spin_splitting_meV": 130, "conduction_spin_splitting_meV": 39, "conduction_spin_splitting_coefficient_α_eV_Å": 0.3}, "structure": {"cell": {"a": 5.325, "c": 5.056}, "sites": [["Na", "1a", 0, 0, 0], ["Pt", "1d", "1/3", "2/3", 0.5], ["At", "1f", "2/3", "1/3", 0.5], ["O", "6l", 0.0098, 0.3671, 0.7146]], "relaxed_in": "r²SCAN", "starting_structure": "a guess, made by putting other elements into another crystal's structure, with its cell estimated from like compounds, by learned potentials and a fit to DFT's volumes"}, "ground_state": {"method": "r²SCAN", "program": "dft", "energy_above_hull_meV_per_atom": 71, "magnetic_order": "none"}, "notes_on_the_results": {"notes": ["r²SCAN's gap with the coupling, 0.86 eV, is well under HSE06's with spin–orbit coupling, 1.77, which can make the spin splittings many times too large.", "Without the coupling, neither edge is a threefold level that lies clear of the other bands, so no split-off energy is given.", "Spins at the valence edge: the band's two branches lie 133 meV apart, with their spins along [0 0 1]. The edge is a valley away from the k-points at which time reversal makes them meet, so it has no linear coefficient. Of such points the band comes nearest to the edge at M, 51 meV lower, near which its branches part by 2αk, with α of 0.39 eV Å roughly along [0 1 0], 0.07 along [2 1 0], and next to nothing at right angles to both.", "Spins at the conduction edge: the band's two branches lie 39 meV apart. The edge lies 0.065 Å⁻¹ from Γ, where time reversal makes them meet, and 9.9 meV lower than the band there. Near Γ they part by 2αk, with a linear coefficient α of 0.30 eV Å across [0 0 1] and next to nothing along it. The spins point towards the point or away from it, in a radial pattern. Their component along any one axis makes up at most 50% of their squared length, with each direction of k weighted by its splitting squared. Rashba's pattern makes up 0% of the spins' squared length, with the same weights.", "The remaining notes are on the crystal's structure and ground state.", "In our tests on compounds of Rh, Ir, Pd, Pt or Au with oxygen or a halogen, so narrow a gap in r²SCAN was typically 45 to 65% narrower than HSE06's, which may itself be too wide."]}, "run_times": {"this_property": ["r²SCAN+SOC single point with band energies (9 atoms, 150 k-points, with a search for the band edges over many further k-points): 94 s on 16 vCPUs (Intel Xeon)."]}}